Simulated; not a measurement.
{"formula": "Pt9InSb2", "space_group": "P4/mmm", "property": "orbital make-up of the electronic states", "method": {"name": "r²SCAN, with Löwdin's projections of the states", "program": "our DFT code", "known_error": "In our tests on 61 crystals, our DFT code and VASP agreed within 0.05 eV on a centre and 1 point on a share nine times in ten, but another choice of orbitals often changes a share by 10 to 60% of itself, and typically moves a centre by 0.1 eV, or by 0.3 for an early metal's d and 0.7 for a metal's p."}, "notes": ["Our DFT code projects the states on free atoms' orbitals, made orthogonal by Löwdin's method, and our own script averages over energy, so counts and shares are approximate.", "A shell's centre is the mean energy of the middle 80% of its filled states, over all its element's atoms, and its marks are the means around their 10% and 90% points. Its count includes its share of the bonds, so a formally empty shell has one too.", "Energies are from the Fermi level, and states are counted down to −12 eV, or −17 for In 5s, In 5p, Sb 5s and Sb 5p. A shell may have gaps between its marks, so its centre is a mean and needn't be a level. Weight in a distant band can pull a mark far out, and the centre too.", "Densities of states are of both spins, and are converged to about 5%, except beside narrow peaks and in dips. Those at the Fermi level are averaged over about 0.1 eV, so beside a steep edge they take in its tail.", "The rest of the states lies in shells that aren't named, such as most elements' outer s, or in no orbital, as between the atoms. Most metals' empty p shells aren't projected on, so their neighbours' counts and shares take in part of that weight.", "These states are calculated without spin–orbit coupling, which would split In 5p, Pt 5d and Sb 5p."], "structure": {"cell": {"a": 4.041, "c": 12.102}, "sites": [["Pt", "1a", 0, 0, 0], ["Pt", "2e", 0, 0.5, 0.5], ["Pt", "2g", 0, 0, 0.3365], ["Pt", "4i", 0, 0.5, 0.1671], ["In", "1c", 0.5, 0.5, 0], ["Sb", "2h", 0.5, 0.5, 0.3271]], "relaxed_in": "r²SCAN", "starting_structure": "a calculated one from the Alexandria database"}, "values": {"filled_shells": {"Pt 5d": {"electrons_per_atom": 9.1, "centre_eV": -3.66, "lower_mark_eV": -6.2, "upper_mark_eV": -1.4}, "In 5s": {"electrons_per_atom": 1.2, "centre_eV": -6.95, "lower_mark_eV": -9.5, "upper_mark_eV": -1.4}, "In 5p": {"electrons_per_atom": 2.0, "centre_eV": -5.2, "lower_mark_eV": -8.1, "upper_mark_eV": -2.5}, "Sb 5s": {"electrons_per_atom": 1.7, "centre_eV": -10.73, "lower_mark_eV": -12.8, "upper_mark_eV": -2.2}, "Sb 5p": {"electrons_per_atom": 3.0, "centre_eV": -6.28, "lower_mark_eV": -8.3, "upper_mark_eV": -2.7}}, "states_at_the_fermi_level_per_eV_per_atom": 0.34, "mean_states_per_eV_per_atom_in_ranges_from_the_fermi_level": {"−1.5 to 0 eV": 0.48, "−0.3 to 0 eV": 0.31, "0 to 0.3 eV": 0.6, "0 to 1.5 eV": 0.53}, "shares_at_the_fermi_level_percent": {"Pt 5d": 70, "Sb 5p": 19, "In 5p": 3, "Sb 5s": 2, "In 5s": 1, "the rest": 5}, "states_at_the_fermi_level_per_eV_per_atom_of_its_element": {"Pt 5d": 0.32, "In 5s": 0.02, "In 5p": 0.12, "Sb 5s": 0.045, "Sb 5p": 0.39}}, "ground_state": {"method": "r²SCAN", "program": "our DFT code", "energy_above_hull_meV_per_atom": 73, "magnetic_order": "none"}, "notes_on_the_results": {"notes": ["Within 1.5 eV of the Fermi level the density of states, per eV and atom and averaged over about 0.1 eV, is highest (0.91) at +0.40 eV. It stays above half of that from +0.08 to +0.83 eV. Within 1.5 eV of the Fermi level it is lowest (0.25) at +1.40 eV."]}, "run_times": {"this_property": ["Our DFT code, r²SCAN single point with density of states (12 atoms, 243 k-points, 1,536-point k-mesh for the density of states): 15 s on 16 vCPUs (AMD EPYC)."]}}